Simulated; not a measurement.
{"series": "A radical breaks one of a surface atom's bonds (the etchant: CF₃; the surface: Si(100)-(2×1), with one Cl on each dimer atom; the site: 1; the atom's end groups: Cl; the atom's bonds to the solid: 3; the atom that the radical attacks: the reacting one; the kind of bond: one to the solid)", "what_changes": "the bond", "about": "These values are gathered from the members' own records, and the series may have further members that aren't given here. A pair of members is compared in the methods that have both. The methods disagree on it if two put it in opposite orders, each by more than any stated margin, and it's otherwise too close to tell if one is within that margin. Signs are counted likewise. A percentage is null where the mean size is within the margin. Agreement between methods doesn't show that they're right.", "quantities": [{"quantity": "the barrier from the lowest earlier minimum on the surface to the saddle, in eV", "methods_and_checks": ["Plane-wave PAW DFT on slabs in VASP 6.6.1, with no zero-point terms. A learned potential proposed the structures, r²SCAN+rVV10 converged them, and any other method is a single point on those. For five abstractions of H from silanes and germane by H or Br atoms in the gas, whose measured activation energies are 0.03 to 0.22 eV, r²SCAN+rVV10 and HSE06-D3(BJ) gave no barrier, and CCSD(T) on r²SCAN+rVV10's paths was 67% too low, so all missed our mark. The highest step of one atom's removal didn't predict the measured activation energies of eight whole etches of Si and SiO₂, and missed our mark. Three of those, all by halogens or their atoms, had a stage for which no path to a stable product was found, and the other five were off by 0.8 eV on average (about 80%). These checks, and any counts of repeated searches, are from calculations in our DFT code, another code. The quickest 26 of 28 steps that were searched afresh in both codes had the same sort of outcome, though in one a search found only a part of the path. Their r²SCAN+rVV10 barriers and other energies differed by a mean 0.018 eV (under 2%), and by at most 0.05 eV but for two reaction energies (0.13 and 0.28 eV), whose searches probably found different products. The other 2 weren't compared. RPBE has no dispersion term, so can put a state that dispersion binds, as it does a large adsorbed molecule, far too high. The methods' agreement is therefore also counted without it. A value “on a cluster” is a hybrid's on the slab, corrected to the named method on a cluster that is cut from it, and so isn't independent of that hybrid's."], "agreement": {"margin": 0.03, "all methods but RPBE and ωB97M-V on a cluster": {"on_each_pair's_order": {"agree": 1, "disagree": 0}}, "all methods": {"on_each_pair's_order": {"agree": 1, "disagree": 0}}, "HSE06-D3(BJ) against r²SCAN+rVV10": {"on_each_pair's_order": {"agree": 1, "disagree": 0}, "mean_difference": 0.205, "mean_absolute_difference_as_percent_of_the_mean_size": 25.2}, "rev-vdW-DF2 against r²SCAN+rVV10": {"on_each_pair's_order": {"agree": 1, "disagree": 0}, "mean_difference": -0.095, "mean_absolute_difference_as_percent_of_the_mean_size": 11.7}, "RPBE against r²SCAN+rVV10": {"on_each_pair's_order": {"agree": 1, "disagree": 0}, "mean_difference": 0.73, "mean_absolute_difference_as_percent_of_the_mean_size": 89.6}, "ωB97M-V on a cluster against r²SCAN+rVV10": {"on_each_pair's_order": {"agree": 1, "disagree": 0}, "mean_difference": 0.18, "mean_absolute_difference_as_percent_of_the_mean_size": 22.1}}}, {"quantity": "the largest rise on the whole way from the reactants to the products, any desorption included, in eV", "methods_and_checks": ["Plane-wave PAW DFT on slabs in VASP 6.6.1, with no zero-point terms. A learned potential proposed the structures, r²SCAN+rVV10 converged them, and any other method is a single point on those. For five abstractions of H from silanes and germane by H or Br atoms in the gas, whose measured activation energies are 0.03 to 0.22 eV, r²SCAN+rVV10 and HSE06-D3(BJ) gave no barrier, and CCSD(T) on r²SCAN+rVV10's paths was 67% too low, so all missed our mark. The highest step of one atom's removal didn't predict the measured activation energies of eight whole etches of Si and SiO₂, and missed our mark. Three of those, all by halogens or their atoms, had a stage for which no path to a stable product was found, and the other five were off by 0.8 eV on average (about 80%). These checks, and any counts of repeated searches, are from calculations in our DFT code, another code. The quickest 26 of 28 steps that were searched afresh in both codes had the same sort of outcome, though in one a search found only a part of the path. Their r²SCAN+rVV10 barriers and other energies differed by a mean 0.018 eV (under 2%), and by at most 0.05 eV but for two reaction energies (0.13 and 0.28 eV), whose searches probably found different products. The other 2 weren't compared. RPBE has no dispersion term, so can put a state that dispersion binds, as it does a large adsorbed molecule, far too high. The methods' agreement is therefore also counted without it. A value “on a cluster” is a hybrid's on the slab, corrected to the named method on a cluster that is cut from it, and so isn't independent of that hybrid's."], "agreement": {"margin": 0.03, "all methods but RPBE and ωB97M-V on a cluster": {"on_each_pair's_order": {"agree": 1, "disagree": 0}}, "all methods": {"on_each_pair's_order": {"agree": 1, "disagree": 0}}, "HSE06-D3(BJ) against r²SCAN+rVV10": {"on_each_pair's_order": {"agree": 1, "disagree": 0}, "mean_difference": 0.205, "mean_absolute_difference_as_percent_of_the_mean_size": 25.2}, "rev-vdW-DF2 against r²SCAN+rVV10": {"on_each_pair's_order": {"agree": 1, "disagree": 0}, "mean_difference": -0.095, "mean_absolute_difference_as_percent_of_the_mean_size": 11.7}, "RPBE against r²SCAN+rVV10": {"on_each_pair's_order": {"agree": 1, "disagree": 0}, "mean_difference": 0.81, "mean_absolute_difference_as_percent_of_the_mean_size": 99.4}, "ωB97M-V on a cluster against r²SCAN+rVV10": {"on_each_pair's_order": {"agree": 1, "disagree": 0}, "mean_difference": 0.18, "mean_absolute_difference_as_percent_of_the_mean_size": 22.1}}}, {"quantity": "the saddle's energy from the gas, in eV", "methods_and_checks": ["Plane-wave PAW DFT on slabs in VASP 6.6.1, with no zero-point terms. A learned potential proposed the structures, r²SCAN+rVV10 converged them, and any other method is a single point on those. For five abstractions of H from silanes and germane by H or Br atoms in the gas, whose measured activation energies are 0.03 to 0.22 eV, r²SCAN+rVV10 and HSE06-D3(BJ) gave no barrier, and CCSD(T) on r²SCAN+rVV10's paths was 67% too low, so all missed our mark. The highest step of one atom's removal didn't predict the measured activation energies of eight whole etches of Si and SiO₂, and missed our mark. Three of those, all by halogens or their atoms, had a stage for which no path to a stable product was found, and the other five were off by 0.8 eV on average (about 80%). These checks, and any counts of repeated searches, are from calculations in our DFT code, another code. The quickest 26 of 28 steps that were searched afresh in both codes had the same sort of outcome, though in one a search found only a part of the path. Their r²SCAN+rVV10 barriers and other energies differed by a mean 0.018 eV (under 2%), and by at most 0.05 eV but for two reaction energies (0.13 and 0.28 eV), whose searches probably found different products. The other 2 weren't compared. RPBE has no dispersion term, so can put a state that dispersion binds, as it does a large adsorbed molecule, far too high. The methods' agreement is therefore also counted without it. A value “on a cluster” is a hybrid's on the slab, corrected to the named method on a cluster that is cut from it, and so isn't independent of that hybrid's."], "agreement": {"margin": 0.03, "all methods but RPBE and ωB97M-V on a cluster": {"on_each_pair's_order": {"agree": 1, "disagree": 0}}, "all methods": {"on_each_pair's_order": {"agree": 1, "disagree": 0}}, "HSE06-D3(BJ) against r²SCAN+rVV10": {"on_each_pair's_order": {"agree": 1, "disagree": 0}, "mean_difference": 0.25, "mean_absolute_difference_as_percent_of_the_mean_size": 38.5}, "rev-vdW-DF2 against r²SCAN+rVV10": {"on_each_pair's_order": {"agree": 1, "disagree": 0}, "mean_difference": -0.065, "mean_absolute_difference_as_percent_of_the_mean_size": 10.0}, "RPBE against r²SCAN+rVV10": {"on_each_pair's_order": {"agree": 1, "disagree": 0}, "mean_difference": 0.975, "mean_absolute_difference_as_percent_of_the_mean_size": 150.0}, "ωB97M-V on a cluster against r²SCAN+rVV10": {"on_each_pair's_order": {"agree": 1, "disagree": 0}, "mean_difference": 0.215, "mean_absolute_difference_as_percent_of_the_mean_size": 33.1}}}, {"quantity": "the adsorption energy, in eV", "methods_and_checks": ["Plane-wave PAW DFT on slabs in VASP 6.6.1, with no zero-point terms. A learned potential proposed the structures, r²SCAN+rVV10 converged them, and any other method is a single point on those. For five abstractions of H from silanes and germane by H or Br atoms in the gas, whose measured activation energies are 0.03 to 0.22 eV, r²SCAN+rVV10 and HSE06-D3(BJ) gave no barrier, and CCSD(T) on r²SCAN+rVV10's paths was 67% too low, so all missed our mark. The highest step of one atom's removal didn't predict the measured activation energies of eight whole etches of Si and SiO₂, and missed our mark. Three of those, all by halogens or their atoms, had a stage for which no path to a stable product was found, and the other five were off by 0.8 eV on average (about 80%). These checks, and any counts of repeated searches, are from calculations in our DFT code, another code. The quickest 26 of 28 steps that were searched afresh in both codes had the same sort of outcome, though in one a search found only a part of the path. Their r²SCAN+rVV10 barriers and other energies differed by a mean 0.018 eV (under 2%), and by at most 0.05 eV but for two reaction energies (0.13 and 0.28 eV), whose searches probably found different products. The other 2 weren't compared. RPBE has no dispersion term, so can put a state that dispersion binds, as it does a large adsorbed molecule, far too high. The methods' agreement is therefore also counted without it. A value “on a cluster” is a hybrid's on the slab, corrected to the named method on a cluster that is cut from it, and so isn't independent of that hybrid's."], "agreement": {"margin": 0.03, "all methods but RPBE and ωB97M-V on a cluster": {"on_each_pair's_order": {"agree": 0, "disagree": 0, "too_close_to_tell": 1}}, "all methods": {"on_each_pair's_order": {"agree": 0, "disagree": 0, "too_close_to_tell": 1}}, "HSE06-D3(BJ) against r²SCAN+rVV10": {"on_each_pair's_order": {"agree": 0, "disagree": 0, "too_close_to_tell": 1}, "mean_difference": 0.045, "mean_absolute_difference_as_percent_of_the_mean_size": 27.3}, "rev-vdW-DF2 against r²SCAN+rVV10": {"on_each_pair's_order": {"agree": 0, "disagree": 0, "too_close_to_tell": 1}, "mean_difference": 0.03, "mean_absolute_difference_as_percent_of_the_mean_size": 18.2}, "RPBE against r²SCAN+rVV10": {"on_each_pair's_order": {"agree": 0, "disagree": 0, "too_close_to_tell": 1}, "mean_difference": 0.245, "mean_absolute_difference_as_percent_of_the_mean_size": 148.5}, "ωB97M-V on a cluster against r²SCAN+rVV10": {"on_each_pair's_order": {"agree": 0, "disagree": 0, "too_close_to_tell": 1}, "mean_difference": 0.045, "mean_absolute_difference_as_percent_of_the_mean_size": 27.3}}}, {"quantity": "the reaction energy, in eV"}]}